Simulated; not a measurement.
{"material": "amorphous SiO₂/largely crystalline HfO₂ with an oxide layer of 75% Ba and 25% La", "family": "dipole layers between amorphous silica and largely crystalline hafnia", "design": {"dopant": "Ba", "codopant": "La", "share": 25}, "added_cations_1e14_per_cm2": {"Ba": 5.44, "La": 1.81}, "method": "Learned potentials made this structure. NEP89 quenched the two films, and PET-MAD relaxed them, and then, with every mass set to 25 u, melted the middle of the stack at 5000 K, held it at 3200 K for 4.5 ps, cooled it to 1400 K in 9 ps and then to 100 K, and relaxed it. r²SCAN at 500 eV (PAW, Γ point, dipole correction) then relaxed it for up to 12 steps, towards 0.12 eV/Å. Atoms tagged 0 stayed where the potentials put them, and those tagged 2 moved as one body. The undoped stacks' and crystalline oxides' values were calculated beforehand in the DFT code, with the same PAW files. A threshold shift is the vacuum step of a blank, which is the same stack with a layer of HfO₂, less this stack's.", "check_against_measurements": "This method missed its check: for six elements, differences between mean shifts were 0.32 V off, where 0.25 was allowed and predicting no change gives 0.44. That supports a large change's direction, and not its size. The other quantities are unchecked. No measured shift was compared for Ba.", "limits": "There is no silicon channel, gate metal or fixed charge, and the layer was put at the interface by hand. The potentials have no explicit long-range electrostatics. PET-MAD's energies favour large dipoles more than r²SCAN's do, so it probably exaggerates differences between layers. The slab's free faces can set its gap. The melt's height is fixed by an assumed volume for each oxide, which the added thickness mostly repeats.", "note": "This is one small glass. Its step scatters from glass to glass by 0.6 to 1.2 V, depending on the layer, so only the mean of many is a prediction. A state's shares are as the DFT code divides it among the atoms, and another division would give other shares.", "zero_of_the_shifts": "The blank only adds HfO₂ to HfO₂, which should shift nothing, yet its vacuum step lies 0.26 ± 0.05 V from that of the stack with no layer, for an unknown cause. So the zero of these shifts is unsure by about that much, and those from the blank were mostly more negative than the measured ones.", "threshold_shift_of_all_cells_V": {"mean": -1.266, "standard_error": 0.076, "cells": 128, "mean_from_the_stack_with_no_layer": -1.001}, "r2SCAN": {"vacuum_step_hafnia_less_silica_eV": -0.62, "slab_gap_eV": 3.996, "highest_filled_state_shares": {"Si": 0.0, "O": 0.94, "Hf": 0.03, "Ba": 0.01, "La": 0.03}, "lowest_empty_state_shares": {"Si": 0.13, "O": 0.69, "Hf": 0.02, "Ba": 0.11, "La": 0.04}, "threshold_shift_V": -1.312, "largest_force_left_eV_per_angstrom": 0.078, "dopants": {"Ba": {"effective_coordination_number": 4.82, "oxygen_bond_angstrom": 2.641, "share_of_its_oxygens_on_Si": 0.22, "share_of_its_oxygens_on_Hf": 0.74}, "La": {"effective_coordination_number": 4.55, "oxygen_bond_angstrom": 2.324, "share_of_its_oxygens_on_Si": 0.0, "share_of_its_oxygens_on_Hf": 0.8}}, "Si_O_Si_bridges": 46, "oxygens_on_one_Si": 4, "O_O_bonds": 0}, "structure_from_the_learned_potentials": {"cell_angstrom": [10.5, 10.5, 30.0], "elements": "Si O O O O Si Si O O O Si O Si O O Si Si O Si Si O O O O O O O Si O O Si O O O O O O O Si O Si Si O O Si O Si O O O O Si O O O O Si O O O Si O O Si O O Si O O Si Si Si O Hf Hf O O O O O O O O Hf O Hf O O O O O Hf O Hf O Hf O O O O O Hf Hf O O Hf Hf O O O O O Hf Hf O O O O Hf Hf O O O O Hf Hf O O O O Hf Hf O O Hf Hf O Hf Hf O O O Hf O Ba La O La O O Ba Ba O O O Ba O O Ba Ba O", "tags": "00000101101101110010101010110010110000110110010101101101111000011010010022122212111111222121212112212111221211122211112212211211122222211221221111111111111111111", "positions_angstrom": [[2.89, 8.423, 5.899], [7.888, 6.806, 6.247], [8.286, 2.009, 7.226], [9.665, 8.575, 5.751], [4.387, 8.602, 5.324], [9.331, 1.173, 12.734], [6.776, 9.222, 8.78], [4.183, 3.393, 9.988], [6.415, 4.53, 13.173], [8.072, 8.752, 7.917], [0.527, 9.066, 13.341], [9.911, 6.164, 10.722], [1.938, 3.24, 6.966], [7.318, 10.456, 9.68], [9.834, 3.622, 9.911], [9.05, 5.048, 9.925], [1.843, 8.073, 8.44], [3.144, 2.26, 6.486], [9.866, 6.494, 12.292], [1.388, 6.0, 6.441], [6.022, 1.834, 10.728], [4.971, 0.527, 5.734], [1.897, 9.295, 12.464], [1.742, 9.541, 5.542], [2.74, 4.373, 13.55], [8.966, 5.626, 8.435], [7.638, 4.972, 10.754], [7.077, 5.552, 12.194], [0.643, 9.047, 7.899], [0.4, 2.81, 6.662], [0.09, 2.186, 10.072], [2.182, 4.626, 6.203], [4.08, 8.465, 11.149], [9.222, 2.223, 13.908], [7.006, 9.18, 5.489], [5.868, 2.868, 6.178], [1.496, 6.551, 7.972], [10.315, 5.756, 6.143], [2.558, 8.167, 11.496], [6.263, 8.058, 9.75], [8.16, 8.385, 6.322], [6.809, 0.458, 11.122], [7.785, 0.734, 12.382], [10.125, 0.452, 6.271], [8.85, 5.644, 6.812], [1.65, 2.26, 10.598], [0.329, 9.528, 6.361], [1.862, 8.137, 10.04], [4.987, 1.571, 8.238], [9.877, 1.42, 11.268], [6.114, 6.87, 11.977], [9.874, 1.693, 7.243], [0.773, 8.411, 14.781], [6.09, 9.656, 11.842], [2.157, 7.042, 5.464], [2.572, 6.828, 12.387], [5.639, 8.184, 11.223], [2.161, 4.782, 10.929], [10.099, 8.075, 12.449], [5.635, 9.435, 7.654], [4.702, 1.822, 6.645], [6.578, 3.609, 8.54], [3.113, 8.473, 7.516], [2.049, 5.281, 12.49], [10.237, 10.489, 13.42], [1.97, 3.516, 8.551], [2.558, 3.505, 10.043], [10.328, 1.296, 8.728], [8.047, 4.34, 6.348], [5.491, 2.634, 9.374], [7.188, 3.207, 7.07], [5.518, 9.542, 6.04], [3.48, 2.164, 22.849], [10.48, 0.694, 24.242], [10.344, 8.84, 16.652], [6.976, 2.163, 22.853], [5.225, 4.651, 24.618], [5.231, 7.092, 24.669], [5.323, 8.606, 21.053], [5.232, 9.9, 24.615], [5.461, 6.701, 17.417], [6.883, 3.75, 18.77], [7.263, 6.505, 19.892], [3.539, 9.855, 20.511], [10.384, 9.014, 18.808], [0.137, 4.556, 20.255], [10.477, 4.691, 22.662], [10.474, 7.415, 22.856], [10.485, 9.942, 22.657], [8.628, 8.93, 20.959], [1.732, 9.898, 24.613], [5.479, 7.52, 19.245], [3.477, 4.692, 22.663], [3.465, 4.27, 20.49], [10.478, 2.166, 22.855], [6.789, 4.653, 20.508], [10.256, 6.615, 20.046], [3.478, 7.412, 22.859], [8.726, 4.651, 24.617], [8.36, 1.986, 16.966], [6.982, 7.411, 22.85], [9.759, 1.37, 15.718], [8.758, 7.716, 19.213], [1.385, 7.566, 17.302], [1.732, 1.839, 24.665], [3.481, 0.693, 24.24], [4.588, 4.847, 17.536], [8.724, 7.095, 24.676], [4.856, 5.664, 19.828], [3.568, 8.36, 19.026], [9.763, 4.568, 18.427], [3.484, 9.937, 22.658], [6.978, 5.945, 24.246], [8.726, 3.281, 23.144], [5.25, 3.443, 21.105], [5.195, 0.502, 15.339], [2.033, 5.581, 19.685], [0.464, 2.828, 16.127], [6.977, 0.696, 24.244], [8.728, 8.531, 23.141], [2.216, 0.555, 19.813], [1.726, 4.647, 24.617], [8.732, 9.904, 24.609], [5.153, 0.46, 19.964], [8.736, 2.848, 18.711], [1.727, 8.528, 23.141], [8.809, 9.906, 15.743], [1.791, 8.654, 20.998], [3.818, 3.399, 18.739], [5.226, 1.844, 24.672], [5.227, 3.283, 23.144], [5.231, 8.529, 23.142], [1.722, 7.09, 24.671], [6.979, 9.941, 22.66], [10.473, 5.943, 24.247], [6.928, 10.164, 20.53], [1.723, 3.443, 21.075], [1.729, 3.281, 23.142], [3.475, 5.943, 24.249], [0.475, 5.541, 12.996], [8.726, 1.844, 24.671], [6.979, 4.689, 22.662], [1.519, 7.516, 19.295], [8.689, 3.822, 20.869], [7.254, 5.866, 15.616], [10.496, 0.272, 20.437], [5.948, 7.806, 14.818], [6.792, 9.726, 14.517], [3.095, 5.381, 16.503], [0.055, 2.402, 19.453], [3.601, 7.911, 15.788], [2.097, 1.895, 17.697], [6.955, 8.942, 18.88], [8.95, 7.403, 17.214], [8.429, 6.163, 12.965], [4.723, 2.895, 13.983], [0.659, 0.166, 16.596], [5.535, 3.8, 16.223], [5.842, 1.468, 17.593], [0.712, 5.239, 15.941], [8.118, 1.084, 19.802]]}, "structure_after_r2SCAN": {"cell_angstrom": [10.5, 10.5, 30.0], "elements": "Si O O O O Si Si O O O Si O Si O O Si Si O Si Si O O O O O O O Si O O Si O O O O O O O Si O Si Si O O Si O Si O O O O Si O O O O Si O O O Si O O Si O O Si O O Si Si Si O Hf Hf O O O O O O O O Hf O Hf O O O O O Hf O Hf O Hf O O O O O Hf Hf O O Hf Hf O O O O O Hf Hf O O O O Hf Hf O O O O Hf Hf O O O O Hf Hf O O Hf Hf O Hf Hf O O O Hf O Ba La O La O O Ba Ba O O O Ba O O Ba Ba O", "tags": "00000101101101110010101010110010110000110110010101101101111000011010010022122212111111222121212112212111221211122211112212211211122222211221221111111111111111111", "positions_angstrom": [[2.89, 8.423, 5.899], [7.888, 6.806, 6.247], [8.286, 2.009, 7.226], [9.665, 8.575, 5.751], [4.387, 8.602, 5.324], [9.366, 1.194, 12.751], [6.776, 9.222, 8.78], [4.193, 3.401, 9.962], [6.47, 4.532, 13.183], [8.072, 8.752, 7.917], [0.591, 9.082, 13.37], [9.968, 6.161, 10.736], [1.938, 3.24, 6.966], [7.324, 10.461, 9.676], [9.881, 3.642, 9.863], [9.093, 5.062, 9.931], [1.843, 8.073, 8.44], [3.144, 2.26, 6.486], [9.938, 6.436, 12.323], [1.388, 6.0, 6.441], [6.034, 1.838, 10.711], [4.971, 0.527, 5.734], [1.951, 9.314, 12.478], [1.742, 9.541, 5.542], [2.844, 4.42, 13.579], [8.966, 5.626, 8.435], [7.688, 4.98, 10.762], [7.133, 5.553, 12.211], [0.643, 9.047, 7.899], [0.4, 2.81, 6.662], [0.107, 2.196, 10.063], [2.182, 4.626, 6.203], [4.127, 8.442, 11.222], [9.289, 2.221, 13.946], [7.006, 9.18, 5.489], [5.868, 2.868, 6.178], [1.496, 6.551, 7.972], [10.315, 5.756, 6.143], [2.589, 8.172, 11.507], [6.267, 8.075, 9.767], [8.16, 8.385, 6.322], [6.832, 0.477, 11.125], [7.806, 0.808, 12.374], [10.125, 0.452, 6.271], [8.85, 5.644, 6.812], [1.677, 2.215, 10.557], [0.329, 9.528, 6.361], [1.92, 8.17, 10.032], [4.987, 1.571, 8.238], [9.887, 1.506, 11.291], [6.187, 6.884, 12.005], [9.874, 1.693, 7.243], [0.86, 8.569, 14.866], [6.144, 9.676, 11.858], [2.157, 7.042, 5.464], [2.524, 6.819, 12.355], [5.691, 8.198, 11.268], [2.172, 4.729, 10.958], [10.218, 7.995, 12.545], [5.635, 9.435, 7.654], [4.702, 1.822, 6.645], [6.578, 3.609, 8.54], [3.113, 8.473, 7.516], [2.085, 5.255, 12.512], [10.214, 10.437, 13.322], [1.97, 3.516, 8.551], [2.572, 3.482, 10.042], [10.328, 1.296, 8.728], [8.047, 4.34, 6.348], [5.498, 2.635, 9.372], [7.188, 3.207, 7.07], [5.518, 9.542, 6.04], [3.754, 2.541, 23.0], [10.753, 1.07, 24.394], [10.55, 9.165, 16.76], [7.249, 2.54, 23.005], [5.498, 5.028, 24.77], [5.504, 7.469, 24.821], [5.587, 8.947, 21.193], [5.505, 10.277, 24.767], [5.715, 7.047, 17.548], [7.165, 4.11, 18.928], [7.527, 6.86, 20.036], [3.81, 10.208, 20.647], [10.617, 9.365, 18.909], [0.421, 4.924, 20.406], [10.75, 5.068, 22.813], [10.748, 7.792, 23.008], [10.758, 10.319, 22.809], [8.902, 9.278, 21.104], [2.006, 10.274, 24.764], [5.747, 7.863, 19.388], [3.75, 5.069, 22.815], [3.741, 4.626, 20.635], [10.751, 2.543, 23.007], [7.058, 5.016, 20.662], [10.518, 6.966, 20.167], [3.751, 7.789, 23.011], [8.999, 5.028, 24.769], [8.631, 2.343, 17.142], [7.256, 7.788, 23.002], [9.947, 1.694, 15.829], [9.012, 8.067, 19.345], [1.641, 7.927, 17.434], [2.005, 2.216, 24.817], [3.754, 1.07, 24.392], [4.832, 5.199, 17.678], [8.997, 7.472, 24.828], [5.124, 6.014, 19.962], [3.84, 8.714, 19.154], [10.116, 4.868, 18.55], [3.757, 10.314, 22.81], [7.252, 6.322, 24.397], [9.0, 3.658, 23.296], [5.52, 3.813, 21.254], [5.381, 0.666, 15.59], [2.318, 5.965, 19.839], [0.664, 3.169, 16.072], [7.25, 1.072, 24.396], [9.001, 8.908, 23.293], [2.502, 0.862, 19.855], [1.999, 5.024, 24.769], [9.005, 10.281, 24.761], [5.432, 0.812, 20.147], [9.003, 3.189, 18.9], [2.001, 8.905, 23.293], [8.993, 10.228, 15.894], [2.052, 9.022, 21.136], [4.065, 3.743, 18.872], [5.499, 2.221, 24.823], [5.5, 3.66, 23.295], [5.504, 8.906, 23.294], [1.995, 7.466, 24.823], [7.252, 10.318, 22.812], [10.746, 6.32, 24.399], [7.203, 10.5, 20.691], [1.999, 3.814, 21.218], [2.002, 3.658, 23.293], [3.748, 6.32, 24.4], [0.507, 5.442, 13.024], [8.999, 2.221, 24.822], [7.252, 5.066, 22.814], [1.775, 7.88, 19.43], [8.967, 4.197, 21.008], [7.466, 6.156, 15.689], [10.781, 0.59, 20.575], [6.152, 8.08, 14.866], [6.993, 10.006, 14.643], [3.348, 5.702, 16.614], [0.323, 2.718, 19.624], [3.869, 8.344, 16.045], [2.246, 2.32, 17.821], [7.216, 9.288, 19.022], [9.186, 7.707, 17.344], [8.487, 6.148, 12.975], [4.806, 3.087, 14.251], [0.879, 0.493, 16.645], [5.784, 4.143, 16.377], [6.1, 1.82, 17.804], [0.931, 5.612, 16.087], [8.374, 1.425, 19.957]]}, "run_times": ["melt and quench of 2 cells with the learned potential PET-MAD, 64 runs (161 atoms): 2,527 to 5,559 s each on 4 vCPUs (AMD EPYC, Intel Xeon).", "r²SCAN relaxation, 128 runs (161 atoms): 138 to 1,475 s each on 16 vCPUs (AMD EPYC, Intel Xeon).", "HSE06 single point, 4 runs (161 atoms): 414 to 770 s each on 16 vCPUs (AMD EPYC, Intel Xeon)."]}